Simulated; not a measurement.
{"material": "amorphous SiO₂/largely crystalline HfO₂ with an oxide layer of 50% Ce and 50% Li", "family": "dipole layers between amorphous silica and largely crystalline hafnia", "design": {"dopant": "Li", "codopant": "Ce", "share": 50}, "added_cations_1e14_per_cm2": {"Ce": 3.63, "Li": 3.63}, "method": "Learned potentials made this structure. NEP89 quenched the two films, and PET-MAD relaxed them, and then, with every mass set to 25 u, melted the middle of the stack at 5000 K, held it at 3200 K for 4.5 ps, cooled it to 1400 K in 9 ps and then to 100 K, and relaxed it. r²SCAN at 500 eV (PAW, Γ point, dipole correction) then relaxed it for up to 12 steps, towards 0.12 eV/Å. Atoms tagged 0 stayed where the potentials put them, and those tagged 2 moved as one body. The undoped stacks' and crystalline oxides' values were calculated beforehand in the DFT code, with the same PAW files. A threshold shift is the vacuum step of a blank, which is the same stack with a layer of HfO₂, less this stack's.", "check_against_measurements": "This method missed its check: for six elements, differences between mean shifts were 0.32 V off, where 0.25 was allowed and predicting no change gives 0.44. That supports a large change's direction, and not its size. The other quantities are unchecked. No measured shift was compared for Ce. No measured shift was compared for Li.", "limits": "There is no silicon channel, gate metal or fixed charge, and the layer was put at the interface by hand. The potentials have no explicit long-range electrostatics. PET-MAD's energies favour large dipoles more than r²SCAN's do, so it probably exaggerates differences between layers. The slab's free faces can set its gap. The melt's height is fixed by an assumed volume for each oxide, which the added thickness mostly repeats.", "note": "This is one small glass. Its step scatters from glass to glass by 0.6 to 1.2 V, depending on the layer, so only the mean of many is a prediction. A state's shares are as the DFT code divides it among the atoms, and another division would give other shares.", "zero_of_the_shifts": "The blank only adds HfO₂ to HfO₂, which should shift nothing, yet its vacuum step lies 0.26 ± 0.05 V from that of the stack with no layer, for an unknown cause. So the zero of these shifts is unsure by about that much, and those from the blank were mostly more negative than the measured ones.", "threshold_shift_of_all_cells_V": {"mean": -0.729, "standard_error": 0.064, "cells": 121, "mean_from_the_stack_with_no_layer": -0.467}, "r2SCAN": {"vacuum_step_hafnia_less_silica_eV": -1.078, "slab_gap_eV": 1.596, "highest_filled_state_shares": {"O": 0.95, "Si": 0.0, "Hf": 0.04, "Ce": 0.0, "Li": 0.0}, "lowest_empty_state_shares": {"O": 0.03, "Si": 0.0, "Hf": 0.0, "Ce": 0.97, "Li": 0.0}, "threshold_shift_V": -0.492, "largest_force_left_eV_per_angstrom": 0.112, "dopants": {"Ce": {"effective_coordination_number": 5.01, "oxygen_bond_angstrom": 2.221, "share_of_its_oxygens_on_Si": 0.42, "share_of_its_oxygens_on_Hf": 0.63}, "Li": {"effective_coordination_number": 3.2, "oxygen_bond_angstrom": 1.976, "share_of_its_oxygens_on_Si": 0.5, "share_of_its_oxygens_on_Hf": 0.64}}, "Si_O_Si_bridges": 41, "oxygens_on_one_Si": 14, "O_O_bonds": 0}, "structure_from_the_learned_potentials": {"cell_angstrom": [10.5, 10.5, 28.0], "elements": "O Si Si O O Si Si O O Si O O O O O O Si Si O O O O O Si O O O O O Si O O Si Si Si O O O O O Si O Si O O Si O Si O O O O O O Si Si Si O Si O Si O O O O O Si Si Si O O O O O O O Hf O O Hf Hf O Hf O Hf O O Hf O O O Hf O O Hf O Hf O O Hf O O O O Hf O O O Hf Hf O O O Hf O Hf O Hf O O O Hf O Hf O Hf O O O Hf O O Hf O O Hf O Hf O O O Hf O O Ce O Li O O Li O O Li Ce O Ce O O O Li Ce O", "tags": "011101101001001000001100111100000101100011010011010001100011010011011000122121121211212112122221111211222212211222212111211221121211122122112122111111111111111111", "positions_angstrom": [[3.617, 1.126, 7.159], [0.235, 10.418, 13.253], [7.275, 2.44, 10.892], [8.327, 1.404, 10.116], [2.63, 7.328, 5.333], [7.251, 5.473, 11.287], [3.043, 0.415, 13.885], [6.095, 4.151, 5.57], [4.667, 7.852, 13.557], [1.507, 3.139, 5.955], [9.418, 0.23, 5.787], [1.908, 8.508, 9.703], [2.141, 4.634, 5.716], [0.182, 6.115, 5.778], [5.928, 2.682, 9.934], [10.441, 2.784, 5.623], [6.279, 2.517, 5.76], [1.749, 6.162, 6.109], [7.219, 9.412, 6.638], [8.988, 1.961, 7.709], [7.294, 2.633, 19.418], [3.718, 1.887, 13.992], [2.459, 2.173, 5.059], [8.832, 9.543, 6.739], [6.789, 5.383, 12.856], [4.588, 8.325, 10.865], [7.804, 3.984, 10.902], [1.538, 0.887, 13.361], [9.32, 8.074, 6.343], [2.61, 7.685, 8.428], [4.846, 8.746, 6.1], [6.202, 2.205, 7.359], [6.778, 5.261, 6.56], [4.809, 8.924, 12.355], [9.443, 6.507, 6.714], [0.23, 0.379, 9.841], [6.284, 3.422, 14.762], [1.699, 2.822, 7.55], [9.465, 6.393, 8.346], [7.808, 2.2, 5.308], [5.58, 5.642, 16.86], [6.026, 6.148, 10.408], [3.26, 8.761, 5.876], [0.498, 5.701, 10.33], [5.09, 1.649, 5.043], [9.194, 1.832, 6.085], [3.032, 1.63, 9.659], [0.6, 9.315, 10.328], [9.324, 9.931, 8.238], [3.413, 4.623, 11.781], [3.969, 6.852, 8.742], [2.619, 8.9, 7.354], [6.53, 4.688, 8.06], [0.565, 9.455, 11.974], [6.966, 4.856, 14.402], [3.077, 2.262, 8.186], [6.088, 8.315, 7.006], [6.265, 6.781, 6.515], [9.764, 6.643, 9.923], [9.923, 8.244, 10.096], [3.602, 1.123, 5.528], [7.586, 10.014, 14.917], [8.343, 5.433, 6.216], [1.749, 6.509, 7.716], [8.522, 6.391, 10.952], [9.451, 0.87, 13.148], [5.746, 3.326, 8.437], [9.377, 0.884, 8.971], [5.203, 7.377, 9.714], [5.972, 8.356, 8.638], [3.092, 10.142, 5.026], [4.138, 3.494, 8.287], [0.992, 6.732, 12.886], [0.3, 7.932, 20.951], [0.349, 9.683, 22.906], [4.301, 4.729, 16.451], [1.715, 9.682, 21.431], [5.462, 8.747, 15.909], [6.747, 4.659, 17.456], [6.963, 2.675, 21.449], [8.619, 7.799, 18.811], [5.552, 0.93, 20.961], [10.28, 7.512, 14.14], [10.205, 2.416, 15.89], [9.555, 4.426, 22.541], [9.621, 3.01, 18.664], [8.407, 9.679, 22.971], [8.11, 4.457, 18.881], [2.228, 6.392, 19.261], [8.075, 4.425, 21.162], [7.867, 0.901, 17.224], [6.963, 6.176, 21.449], [3.15, 9.68, 22.965], [8.409, 6.179, 22.971], [1.714, 2.681, 21.428], [2.485, 1.195, 17.212], [0.941, 6.362, 17.704], [10.469, 0.588, 18.069], [4.627, 2.422, 18.319], [6.967, 9.677, 21.444], [7.73, 9.719, 19.304], [2.518, 7.85, 17.126], [5.593, 2.675, 22.921], [5.548, 4.425, 20.963], [1.713, 6.182, 21.43], [2.829, 7.932, 21.147], [5.718, 1.002, 15.999], [8.078, 7.927, 21.157], [9.553, 7.928, 22.541], [10.406, 4.297, 15.296], [7.366, 6.27, 19.443], [5.549, 7.921, 20.962], [8.408, 2.675, 22.974], [9.556, 0.928, 22.54], [5.594, 6.174, 22.921], [8.678, 1.122, 18.977], [0.298, 4.43, 20.949], [3.531, 0.968, 19.009], [6.377, 9.316, 12.584], [8.386, 7.422, 13.899], [0.351, 2.681, 22.906], [0.819, 2.484, 17.746], [2.045, 2.493, 19.368], [4.296, 4.429, 22.543], [5.593, 9.678, 22.912], [1.471, 5.045, 11.922], [10.461, 8.209, 17.918], [2.832, 0.929, 21.145], [8.518, 4.587, 14.783], [4.297, 7.928, 22.543], [1.168, 4.378, 17.015], [0.182, 9.439, 14.579], [6.451, 9.827, 17.215], [2.828, 4.434, 21.147], [0.349, 6.179, 22.907], [6.603, 8.23, 14.37], [0.303, 0.935, 20.949], [4.298, 0.928, 22.541], [6.916, 1.815, 12.301], [5.01, 6.751, 17.91], [8.08, 0.928, 21.154], [3.634, 7.939, 18.829], [3.151, 2.68, 22.958], [3.151, 6.182, 22.962], [1.291, 9.735, 16.952], [4.789, 9.775, 18.477], [0.35, 2.394, 12.748], [7.676, 8.187, 17.205], [2.852, 9.946, 15.137], [3.782, 8.314, 15.27], [3.773, 10.193, 12.575], [1.488, 3.016, 11.42], [7.723, 0.096, 12.199], [3.47, 2.566, 11.517], [6.282, 6.083, 15.348], [7.808, 1.502, 14.922], [0.248, 6.386, 15.692], [2.324, 9.641, 19.213], [9.612, 5.846, 18.4], [4.318, 4.032, 19.423], [4.492, 2.615, 16.085], [0.677, 4.096, 13.57]]}, "structure_after_r2SCAN": {"cell_angstrom": [10.5, 10.5, 28.0], "elements": "O Si Si O O Si Si O O Si O O O O O O Si Si O O O O O Si O O O O O Si O O Si Si Si O O O O O Si O Si O O Si O Si O O O O O O Si Si Si O Si O Si O O O O O Si Si Si O O O O O O O Hf O O Hf Hf O Hf O Hf O O Hf O O O Hf O O Hf O Hf O O Hf O O O O Hf O O O Hf Hf O O O Hf O Hf O Hf O O O Hf O Hf O Hf O O O Hf O O Hf O O Hf O Hf O O O Hf O O Ce O Li O O Li O O Li Ce O Ce O O O Li Ce O", "tags": "011101101001001000001100111100000101100011010011010001100011010011011000122121121211212112122221111211222212211222212111211221121211122122112122111111111111111111", "positions_angstrom": [[3.617, 1.126, 7.159], [0.584, 10.873, 13.057], [7.408, 2.531, 10.845], [8.403, 1.425, 10.111], [2.63, 7.328, 5.333], [7.407, 5.593, 11.149], [3.469, 0.71, 13.583], [6.095, 4.151, 5.57], [5.022, 8.089, 13.496], [1.507, 3.139, 5.955], [9.418, 0.23, 5.787], [1.996, 8.578, 9.699], [2.141, 4.634, 5.716], [0.182, 6.115, 5.778], [6.008, 2.708, 9.938], [10.441, 2.784, 5.623], [6.279, 2.517, 5.76], [1.749, 6.162, 6.109], [7.219, 9.412, 6.638], [8.988, 1.961, 7.709], [7.843, 3.131, 19.029], [4.114, 2.188, 13.708], [2.459, 2.173, 5.059], [8.832, 9.543, 6.739], [7.028, 5.685, 12.72], [4.624, 8.287, 10.85], [7.904, 4.071, 10.812], [1.992, 1.178, 12.94], [9.32, 8.074, 6.343], [2.61, 7.685, 8.428], [4.846, 8.746, 6.1], [6.202, 2.205, 7.359], [6.778, 5.261, 6.56], [5.096, 9.035, 12.201], [9.443, 6.507, 6.714], [0.327, 0.463, 9.731], [6.69, 3.813, 14.571], [1.699, 2.822, 7.55], [9.465, 6.393, 8.346], [7.808, 2.2, 5.308], [6.062, 6.071, 16.645], [6.163, 6.186, 10.278], [3.26, 8.761, 5.876], [0.726, 5.939, 10.195], [5.09, 1.649, 5.043], [9.194, 1.832, 6.085], [3.078, 1.607, 9.642], [0.706, 9.425, 10.267], [9.324, 9.931, 8.238], [3.828, 4.888, 11.517], [3.969, 6.852, 8.742], [2.619, 8.9, 7.354], [6.53, 4.688, 8.06], [0.654, 9.669, 11.926], [7.396, 5.23, 14.229], [3.077, 2.262, 8.186], [6.088, 8.315, 7.006], [6.265, 6.781, 6.515], [9.907, 6.763, 9.854], [10.02, 8.366, 10.07], [3.602, 1.123, 5.528], [7.956, 10.396, 14.407], [8.343, 5.433, 6.216], [1.749, 6.509, 7.716], [8.704, 6.46, 10.874], [9.902, 1.432, 12.912], [5.746, 3.326, 8.437], [9.419, 0.896, 8.935], [5.226, 7.366, 9.684], [5.972, 8.356, 8.638], [3.092, 10.142, 5.026], [4.138, 3.494, 8.287], [1.49, 7.159, 12.598], [0.858, 8.452, 20.563], [0.907, 10.204, 22.518], [4.778, 5.158, 16.265], [2.273, 10.202, 21.043], [5.929, 9.167, 15.653], [7.255, 5.107, 17.184], [7.521, 3.195, 21.062], [9.14, 8.296, 18.408], [6.11, 1.45, 20.573], [10.748, 8.041, 13.768], [10.851, 2.904, 15.56], [10.113, 4.946, 22.154], [10.162, 3.509, 18.288], [8.965, 10.199, 22.583], [8.68, 4.967, 18.542], [2.742, 6.881, 18.908], [8.633, 4.945, 20.775], [8.414, 1.342, 16.791], [7.521, 6.696, 21.061], [3.708, 10.2, 22.577], [8.967, 6.699, 22.583], [2.272, 3.201, 21.04], [3.028, 1.682, 16.854], [1.489, 6.858, 17.319], [10.997, 1.109, 17.74], [5.193, 2.848, 17.954], [7.525, 10.197, 21.057], [8.214, 10.224, 18.899], [3.044, 8.334, 16.805], [6.151, 3.195, 22.534], [6.106, 4.945, 20.575], [2.271, 6.702, 21.043], [3.387, 8.452, 20.759], [6.196, 1.409, 15.669], [8.636, 8.447, 20.77], [10.111, 8.448, 22.153], [10.884, 4.798, 15.01], [7.92, 6.789, 19.061], [6.107, 8.441, 20.574], [8.966, 3.195, 22.587], [10.114, 1.449, 22.152], [6.152, 6.694, 22.534], [9.182, 1.634, 18.569], [0.856, 4.95, 20.562], [4.062, 1.439, 18.673], [6.693, 9.359, 12.215], [8.86, 7.776, 13.628], [0.909, 3.201, 22.519], [1.368, 3.0, 17.396], [2.643, 3.036, 18.987], [4.854, 4.949, 22.155], [6.151, 10.198, 22.524], [1.925, 5.447, 11.686], [10.988, 8.704, 17.569], [3.39, 1.45, 20.757], [8.959, 4.914, 14.487], [4.855, 8.448, 22.155], [1.704, 4.895, 16.672], [0.533, 9.973, 14.426], [6.935, 10.293, 16.886], [3.386, 4.954, 20.759], [0.907, 6.699, 22.52], [7.036, 8.529, 14.126], [0.861, 1.455, 20.561], [4.856, 1.448, 22.154], [7.153, 1.957, 12.3], [5.523, 7.21, 17.666], [8.638, 1.448, 20.767], [4.141, 8.431, 18.52], [3.709, 3.2, 22.57], [3.709, 6.702, 22.574], [1.765, 10.223, 16.643], [5.294, 10.252, 18.155], [0.694, 2.864, 12.504], [8.22, 8.684, 16.789], [3.241, 10.293, 14.856], [4.212, 8.661, 15.134], [4.203, 10.415, 12.352], [1.778, 3.439, 11.117], [7.953, 0.208, 12.043], [3.69, 2.813, 11.315], [6.774, 6.493, 15.145], [8.17, 1.912, 14.556], [0.741, 6.905, 15.322], [2.827, 10.152, 18.861], [10.141, 6.349, 17.983], [4.811, 4.53, 19.0], [4.897, 3.04, 15.79], [1.211, 4.518, 13.33]]}, "run_times": ["melt and quench of 2 cells with the learned potential PET-MAD, 64 runs (162 atoms): 2,129 to 5,358 s each on 4 vCPUs (AMD EPYC, Intel Xeon).", "r²SCAN relaxation, 128 runs (162 atoms): 332 to 5,263 s each on 16 vCPUs (AMD EPYC, Intel Xeon).", "HSE06 single point, 4 runs (162 atoms): 456 to 1,578 s each on 16 vCPUs (AMD EPYC, Intel Xeon)."]}